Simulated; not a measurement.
{"material": "monolayer WSe₂ on Ir(100)", "family": "contacts to monolayer semiconductors", "design": {"channel": "WSe2", "contact": "Ir", "face": "(100)"}, "system": "monolayer WSe₂ on Ir(100)", "channel": "WSe₂", "contact": "Ir", "contact_structure": "fcc", "contact_face": "(100)", "method": "One unstrained sheet on a slab of the contact, relaxed in r²SCAN+rVV10 by our DFT code, with 0.1 eV of Gaussian smearing, from a structure that the learned potential PET-MAD had chosen and relaxed. The free sheet's HSE06 band edges, with spin–orbit shifts from r²SCAN in VASP, are placed by the electrostatic potential at the sheet's innermost atoms. The values are the cells' weighted mean.", "check_against_measurements": {"summary": "Against published spectra of 18 monolayers on clean conductors (such as those of Bruix et al.), hole barriers were 0.20 eV off (root mean square, and 0.64 at worst), and the change from one channel to another 0.13 eV off, while three monolayer transistors' electron barriers (Xing et al. and Liu et al.) were 0.16 to 0.63 eV under the calculated ones. The change from one contact to another is much less sure: in those spectra it was 0.23 eV off, no better than predicting no change (0.20), and in devices, mostly of thicker flakes that were calculated as one sheet, it was 0.34 eV off against 0.42, a gain that rests on one laboratory's series, with only 5 of 14 large calculated changes measured at half their size or more. One more measured contact gave no result, as its relaxation didn't settle. A later comparison, with one spectrum each of MoSSe, WSSe, PtTe₂, phosphorene, arsenene and PbI₂ (such as that of Sakano et al.), was worse: their hole barriers were 0.38 eV off (0.73 for phosphorene), and a change of channel 0.41 eV, against 0.73 for predicting none. Beyond those, only the dichalcogenides of Mo and W, PtSe₂, InSe and GaSe were compared. The other properties, the metallic compounds and most of the other contacts weren't.", "properties": {"electron barrier": {"bar": "missed, with an error of 0.23 eV in a change of contact in spectra, against 0.20 for predicting no change, though it met the bar in devices and, over all the spectra, for a change of channel", "least_change_taken_as_resolved": "0.45 eV"}, "hole barrier": {"bar": "missed, with an error of 0.23 eV in a change of contact in spectra, against 0.20 for predicting no change, though it met the bar in devices and, over all the spectra, for a change of channel", "least_change_taken_as_resolved": "0.45 eV"}}, "failed": {"a barrier's change between two contacts, against spectra": "an error in a change of 0.23 eV, against a bar of 0.40 and 0.20 for predicting no change, though it beat that against devices"}}, "limits": "This is an ideal, clean and static contact to an undoped sheet, unlike a metal that is evaporated straight onto one. The free sheet's edges are moved rigidly, which leaves out the contact's screening of the gap and the mixing of their states. Barriers read from transistors can be far lower. Only pure Fe, Co and Ni have spin, and no charge density wave is looked for. The sheet can shift one thin slab's work function by up to about 0.3 eV.", "caution": "Some of these results are doubtful; see the notes after them.", "definitions": "The electron barrier is the sheet's conduction edge less the Fermi level, and the hole barrier the Fermi level less its valence edge. The spacing is between the two facing planes of atoms. The work of separation parts the two without letting either relax.", "free_sheet": {"structure": "2H", "lattice_A": [3.299, 3.299], "ionisation_energy_eV": 5.229, "electron_affinity_eV": 3.48}, "values": {"electron_barrier_eV": 1.015, "hole_barrier_eV": 0.734, "work_function_of_slab_underside_eV": 5.751, "vacuum_level_change_on_adding_sheet_eV": -1.283, "rigid_work_of_separation_J_per_m2": 1.182, "spacing_between_outer_planes_A": 2.463}, "cells": [{"contact_thickness": "5 planes", "contact_strains": [0.0236, -0.0253], "area_A2": 131.94, "weight": 0.5, "values": {"electron_barrier_eV": 1.028, "hole_barrier_eV": 0.721, "work_function_of_slab_underside_eV": 5.771, "vacuum_level_change_on_adding_sheet_eV": -1.288, "rigid_work_of_separation_J_per_m2": 1.161, "spacing_between_outer_planes_A": 2.47}, "largest_force_eV_per_A": 0.019, "structure_from_learned_potential": {"cell_A": [[-9.896, -5.714, 0.0], [3.299, -11.427, 0.0], [0.0, 0.0, 27.364]], "symbols": ["W", "Se", "Se", "W", "Se", "Se", "W", "Se", "Se", "W", "Se", "Se", "W", "Se", "Se", "W", "Se", "Se", "W", "Se", "Se", "W", "Se", "Se", "W", "Se", "Se", "W", "Se", "Se", "W", "Se", "Se", "W", "Se", "Se", "W", "Se", "Se", "W", "Se", "Se", "Ir", "Ir", "Ir", "Ir", "Ir", "Ir", "Ir", "Ir", "Ir", "Ir", "Ir", "Ir", "Ir", "Ir", "Ir", "Ir", "Ir", "Ir", "Ir", "Ir", "Ir", "Ir", "Ir", "Ir", "Ir", "Ir", "Ir", "Ir", "Ir", "Ir", "Ir", "Ir", "Ir", "Ir", "Ir", "Ir", "Ir", "Ir", "Ir", "Ir", "Ir", "Ir", "Ir", "Ir", "Ir", "Ir", "Ir", "Ir", "Ir", "Ir", "Ir", "Ir", "Ir", "Ir", "Ir", "Ir", "Ir", "Ir", "Ir", "Ir", "Ir", "Ir", "Ir", "Ir", "Ir", "Ir", "Ir", "Ir", "Ir", "Ir", "Ir", "Ir", "Ir", "Ir", "Ir", "Ir", "Ir", "Ir", "Ir", "Ir", "Ir", "Ir", "Ir", "Ir", "Ir", "Ir", "Ir", "Ir", "Ir", "Ir"], "positions_A": [[-9.514, -25.793, 18.684], [-9.474, -23.895, 20.358], [-9.512, -23.881, 16.987], [-11.115, -22.938, 18.684], [-11.1, -21.031, 20.349], [-11.076, -21.043, 17.03], [-12.771, -20.103, 18.674], [-12.79, -18.204, 20.339], [-12.776, -18.247, 16.98], [-7.82, -22.961, 18.673], [-7.803, -21.042, 20.34], [-7.749, -21.05, 17.005], [-9.442, -20.085, 18.664], [-9.496, -18.192, 20.336], [-9.446, -18.202, 16.959], [-11.155, -17.267, 18.651], [-11.173, -15.361, 20.339], [-11.225, -15.346, 17.002], [-4.542, -22.987, 18.668], [-4.528, -21.06, 20.34], [-4.5, -21.046, 17.028], [-6.158, -20.067, 18.677], [-6.196, -18.172, 20.352], [-6.159, -18.138, 16.989], [-7.857, -17.238, 18.668], [-7.879, -15.34, 20.348], [-7.911, -15.335, 17.025], [-9.539, -14.385, 18.677], [-9.492, -12.489, 20.352], [-9.532, -12.513, 16.979], [-2.885, -20.066, 18.69], [-2.881, -18.166, 20.364], [-2.885, -18.125, 17.01], [-4.541, -17.22, 18.687], [-4.544, -15.322, 20.358], [-4.549, -15.326, 17.044], [-6.219, -14.393, 18.68], [-6.198, -12.494, 20.35], [-6.215, -12.536, 16.991], [-4.552, -11.566, 18.66], [-4.55, -9.645, 20.341], [-4.572, -9.622, 17.028], [-8.064, -7.632, 14.533], [-6.051, -5.736, 14.58], [-4.052, -3.821, 14.617], [-2.019, -1.904, 14.555], [0.011, -0.01, 14.565], [-6.23, -9.521, 14.544], [-4.21, -7.628, 14.54], [-2.209, -5.72, 14.555], [-0.205, -3.818, 14.59], [-6.413, -13.305, 14.592], [-4.396, -11.415, 14.515], [-2.364, -9.52, 14.581], [-0.363, -7.612, 14.571], [1.64, -5.705, 14.522], [-4.582, -15.236, 14.623], [-2.56, -13.309, 14.584], [-0.535, -11.418, 14.529], [1.484, -9.519, 14.615], [-0.092, -1.904, 12.716], [-7.972, -5.714, 12.716], [-5.956, -3.809, 12.716], [-0.641, -13.332, 12.716], [1.374, -11.427, 12.716], [-8.155, -9.523, 12.716], [-6.139, -7.618, 12.716], [-4.124, -5.714, 12.716], [-2.108, -3.809, 12.716], [1.558, -7.618, 12.716], [-6.323, -11.427, 12.716], [-4.307, -9.523, 12.716], [-2.291, -7.618, 12.716], [-0.275, -5.714, 12.716], [-6.506, -15.236, 12.716], [-4.49, -13.332, 12.716], [-2.474, -11.427, 12.716], [-0.458, -9.523, 12.716], [-2.016, -1.904, 10.772], [-9.896, -5.714, 10.772], [-4.582, -15.236, 10.772], [-2.566, -13.332, 10.772], [-0.55, -11.427, 10.772], [-0.183, -3.809, 10.772], [-8.064, -7.618, 10.772], [-6.048, -5.714, 10.772], [-4.032, -3.809, 10.772], [-0.366, -7.618, 10.772], [1.649, -5.714, 10.772], [-6.231, -9.523, 10.772], [-4.215, -7.618, 10.772], [-2.199, -5.714, 10.772], [1.466, -9.523, 10.772], [-6.414, -13.332, 10.772], [-4.398, -11.427, 10.772], [-2.382, -9.523, 10.772], [-0.641, -13.332, 8.828], [1.374, -11.427, 8.828], [-6.506, -15.236, 8.828], [-4.49, -13.332, 8.828], [-2.474, -11.427, 8.828], [-2.108, -3.809, 8.828], [-0.092, -1.904, 8.828], [-7.972, -5.714, 8.828], [-5.956, -3.809, 8.828], [-2.291, -7.618, 8.828], [-0.275, -5.714, 8.828], [-8.155, -9.523, 8.828], [-6.139, -7.618, 8.828], [-4.124, -5.714, 8.828], [-0.458, -9.523, 8.828], [1.558, -7.618, 8.828], [-6.323, -11.427, 8.828], [-4.307, -9.523, 8.828], [-2.566, -13.332, 7.0], [-0.55, -11.427, 7.0], [1.466, -9.523, 7.0], [-6.414, -13.332, 7.0], [-4.398, -11.427, 7.0], [-4.032, -3.809, 7.0], [-2.016, -1.904, 7.0], [0.0, 0.0, 7.0], [-4.582, -15.236, 7.0], [-4.215, -7.618, 7.0], [-2.199, -5.714, 7.0], [-0.183, -3.809, 7.0], [-8.064, -7.618, 7.0], [-6.048, -5.714, 7.0], [-2.382, -9.523, 7.0], [-0.366, -7.618, 7.0], [1.649, -5.714, 7.0], [-6.231, -9.523, 7.0]]}, "structure_after_dft": {"cell_A": [[-9.896, -5.714, 0.0], [3.299, -11.427, 0.0], [0.0, 0.0, 27.364]], "symbols": ["W", "Se", "Se", "W", "Se", "Se", "W", "Se", "Se", "W", "Se", "Se", "W", "Se", "Se", "W", "Se", "Se", "W", "Se", "Se", "W", "Se", "Se", "W", "Se", "Se", "W", "Se", "Se", "W", "Se", "Se", "W", "Se", "Se", "W", "Se", "Se", "W", "Se", "Se", "Ir", "Ir", "Ir", "Ir", "Ir", "Ir", "Ir", "Ir", "Ir", "Ir", "Ir", "Ir", "Ir", "Ir", "Ir", "Ir", "Ir", "Ir", "Ir", "Ir", "Ir", "Ir", "Ir", "Ir", "Ir", "Ir", "Ir", "Ir", "Ir", "Ir", "Ir", "Ir", "Ir", "Ir", "Ir", "Ir", "Ir", "Ir", "Ir", "Ir", "Ir", "Ir", "Ir", "Ir", "Ir", "Ir", "Ir", "Ir", "Ir", "Ir", "Ir", "Ir", "Ir", "Ir", "Ir", "Ir", "Ir", "Ir", "Ir", "Ir", "Ir", "Ir", "Ir", "Ir", "Ir", "Ir", "Ir", "Ir", "Ir", "Ir", "Ir", "Ir", "Ir", "Ir", "Ir", "Ir", "Ir", "Ir", "Ir", "Ir", "Ir", "Ir", "Ir", "Ir", "Ir", "Ir", "Ir", "Ir", "Ir", "Ir"], "positions_A": [[-9.527, -25.791, 18.721], [-9.471, -23.886, 20.376], [-9.503, -23.879, 16.997], [-11.113, -22.944, 18.704], [-11.099, -21.025, 20.34], [-11.076, -21.044, 17.025], [-12.772, -20.095, 18.687], [-12.79, -18.201, 20.351], [-12.784, -18.233, 16.992], [-7.817, -22.958, 18.692], [-7.803, -21.038, 20.344], [-7.732, -21.043, 17.003], [-9.434, -20.076, 18.672], [-9.498, -18.191, 20.344], [-9.462, -18.191, 16.959], [-11.155, -17.257, 18.673], [-11.173, -15.356, 20.355], [-11.243, -15.329, 17.009], [-4.54, -22.966, 18.697], [-4.529, -21.056, 20.378], [-4.484, -21.034, 17.036], [-6.141, -20.07, 18.701], [-6.199, -18.171, 20.362], [-6.164, -18.142, 16.988], [-7.859, -17.246, 18.68], [-7.879, -15.34, 20.342], [-7.916, -15.331, 17.023], [-9.548, -14.378, 18.693], [-9.488, -12.485, 20.364], [-9.517, -12.499, 16.99], [-2.885, -20.074, 18.732], [-2.882, -18.16, 20.379], [-2.882, -18.134, 17.015], [-4.542, -17.227, 18.704], [-4.544, -15.321, 20.352], [-4.55, -15.329, 17.039], [-6.218, -14.387, 18.693], [-6.196, -12.491, 20.36], [-6.21, -12.521, 17.007], [-4.55, -11.544, 18.691], [-4.552, -9.641, 20.384], [-4.575, -9.604, 17.046], [-8.064, -7.641, 14.504], [-6.054, -5.739, 14.549], [-4.039, -3.806, 14.596], [-2.02, -1.903, 14.525], [0.014, -0.014, 14.538], [-6.232, -9.526, 14.519], [-4.214, -7.639, 14.512], [-2.217, -5.727, 14.526], [-0.195, -3.812, 14.567], [-6.411, -13.304, 14.558], [-4.398, -11.408, 14.484], [-2.372, -9.527, 14.558], [-0.361, -7.61, 14.536], [1.642, -5.702, 14.493], [-4.578, -15.228, 14.602], [-2.566, -13.308, 14.554], [-0.535, -11.421, 14.502], [1.478, -9.52, 14.593], [-0.092, -1.904, 12.702], [-7.972, -5.714, 12.702], [-5.956, -3.809, 12.702], [-0.641, -13.332, 12.702], [1.374, -11.427, 12.702], [-8.155, -9.523, 12.702], [-6.139, -7.618, 12.702], [-4.124, -5.714, 12.702], [-2.108, -3.809, 12.702], [1.558, -7.618, 12.702], [-6.323, -11.427, 12.702], [-4.307, -9.523, 12.702], [-2.291, -7.618, 12.702], [-0.275, -5.714, 12.702], [-6.506, -15.236, 12.702], [-4.49, -13.332, 12.702], [-2.474, -11.427, 12.702], [-0.458, -9.523, 12.702], [-2.016, -1.904, 10.773], [-9.896, -5.714, 10.773], [-4.582, -15.236, 10.773], [-2.566, -13.332, 10.773], [-0.55, -11.427, 10.773], [-0.183, -3.809, 10.773], [-8.064, -7.618, 10.773], [-6.048, -5.714, 10.773], [-4.032, -3.809, 10.773], [-0.366, -7.618, 10.773], [1.649, -5.714, 10.773], [-6.231, -9.523, 10.773], [-4.215, -7.618, 10.773], [-2.199, -5.714, 10.773], [1.466, -9.523, 10.773], [-6.414, -13.332, 10.773], [-4.398, -11.427, 10.773], [-2.382, -9.523, 10.773], [-0.641, -13.332, 8.824], [1.374, -11.427, 8.824], [-6.506, -15.236, 8.824], [-4.49, -13.332, 8.824], [-2.474, -11.427, 8.824], [-2.108, -3.809, 8.824], [-0.092, -1.904, 8.824], [-7.972, -5.714, 8.824], [-5.956, -3.809, 8.824], [-2.291, -7.618, 8.824], [-0.275, -5.714, 8.824], [-8.155, -9.523, 8.824], [-6.139, -7.618, 8.824], [-4.124, -5.714, 8.824], [-0.458, -9.523, 8.824], [1.558, -7.618, 8.824], [-6.323, -11.427, 8.824], [-4.307, -9.523, 8.824], [-2.566, -13.332, 7.016], [-0.55, -11.427, 7.016], [1.466, -9.523, 7.016], [-6.414, -13.332, 7.016], [-4.398, -11.427, 7.016], [-4.032, -3.809, 7.016], [-2.016, -1.904, 7.016], [0.0, 0.0, 7.016], [-4.582, -15.236, 7.016], [-4.215, -7.618, 7.016], [-2.199, -5.714, 7.016], [-0.183, -3.809, 7.016], [-8.064, -7.618, 7.016], [-6.048, -5.714, 7.016], [-2.382, -9.523, 7.016], [-0.366, -7.618, 7.016], [1.649, -5.714, 7.016], [-6.231, -9.523, 7.016]]}}, {"contact_thickness": "6 planes", "contact_strains": [0.0236, -0.0253], "area_A2": 131.94, "weight": 0.5, "values": {"electron_barrier_eV": 1.002, "hole_barrier_eV": 0.747, "work_function_of_slab_underside_eV": 5.731, "vacuum_level_change_on_adding_sheet_eV": -1.277, "rigid_work_of_separation_J_per_m2": 1.203, "spacing_between_outer_planes_A": 2.456}, "largest_force_eV_per_A": 0.011, "structure_from_learned_potential": {"cell_A": [[-9.896, -5.714, 0.0], [3.299, -11.427, 0.0], [0.0, 0.0, 29.297]], "symbols": ["W", "Se", "Se", "W", "Se", "Se", "W", "Se", "Se", "W", "Se", "Se", "W", "Se", "Se", "W", "Se", "Se", "W", "Se", "Se", "W", "Se", "Se", "W", "Se", "Se", "W", "Se", "Se", "W", "Se", "Se", "W", "Se", "Se", "W", "Se", "Se", "W", "Se", "Se", "Ir", "Ir", "Ir", "Ir", "Ir", "Ir", "Ir", "Ir", "Ir", "Ir", "Ir", "Ir", "Ir", "Ir", "Ir", "Ir", "Ir", "Ir", "Ir", "Ir", "Ir", "Ir", "Ir", "Ir", "Ir", "Ir", "Ir", "Ir", "Ir", "Ir", "Ir", "Ir", "Ir", "Ir", "Ir", "Ir", "Ir", "Ir", "Ir", "Ir", "Ir", "Ir", "Ir", "Ir", "Ir", "Ir", "Ir", "Ir", "Ir", "Ir", "Ir", "Ir", "Ir", "Ir", "Ir", "Ir", "Ir", "Ir", "Ir", "Ir", "Ir", "Ir", "Ir", "Ir", "Ir", "Ir", "Ir", "Ir", "Ir", "Ir", "Ir", "Ir", "Ir", "Ir", "Ir", "Ir", "Ir", "Ir", "Ir", "Ir", "Ir", "Ir", "Ir", "Ir", "Ir", "Ir", "Ir", "Ir", "Ir", "Ir", "Ir", "Ir", "Ir", "Ir", "Ir", "Ir", "Ir", "Ir", "Ir", "Ir", "Ir", "Ir", "Ir", "Ir", "Ir", "Ir", "Ir", "Ir"], "positions_A": [[-9.509, -25.794, 20.617], [-9.469, -23.895, 22.29], [-9.507, -23.881, 18.92], [-11.111, -22.938, 20.618], [-11.095, -21.03, 22.281], [-11.072, -21.044, 18.962], [-12.766, -20.104, 20.607], [-12.783, -18.204, 22.27], [-12.771, -18.247, 18.912], [-7.815, -22.962, 20.605], [-7.799, -21.043, 22.272], [-7.743, -21.05, 18.937], [-9.437, -20.086, 20.596], [-9.49, -18.192, 22.267], [-9.44, -18.203, 18.891], [-11.15, -17.267, 20.582], [-11.167, -15.362, 22.27], [-11.22, -15.345, 18.933], [-4.536, -22.987, 20.6], [-4.524, -21.061, 22.273], [-4.494, -21.047, 18.963], [-6.153, -20.068, 20.61], [-6.192, -18.172, 22.285], [-6.153, -18.14, 18.921], [-7.851, -17.239, 20.599], [-7.874, -15.341, 22.279], [-7.905, -15.336, 18.956], [-9.534, -14.386, 20.608], [-9.486, -12.491, 22.284], [-9.527, -12.512, 18.911], [-2.88, -20.067, 20.624], [-2.876, -18.166, 22.297], [-2.88, -18.126, 18.943], [-4.536, -17.219, 20.619], [-4.538, -15.322, 22.29], [-4.544, -15.327, 18.976], [-6.214, -14.393, 20.612], [-6.192, -12.495, 22.282], [-6.21, -12.536, 18.923], [-4.546, -11.566, 20.592], [-4.544, -9.645, 22.273], [-4.567, -9.622, 18.962], [-8.065, -7.632, 16.465], [-6.051, -5.738, 16.512], [-4.053, -3.821, 16.547], [-2.019, -1.903, 16.486], [0.011, -0.01, 16.496], [-6.23, -9.521, 16.474], [-4.21, -7.629, 16.471], [-2.21, -5.72, 16.487], [-0.206, -3.819, 16.521], [-6.412, -13.303, 16.523], [-4.396, -11.414, 16.445], [-2.363, -9.519, 16.511], [-0.362, -7.611, 16.501], [1.639, -5.704, 16.453], [-4.582, -15.236, 16.552], [-2.56, -13.308, 16.515], [-0.535, -11.418, 16.459], [1.485, -9.519, 16.544], [-0.092, -1.904, 14.645], [-7.972, -5.714, 14.645], [-5.956, -3.809, 14.645], [-0.641, -13.332, 14.645], [1.374, -11.427, 14.645], [-8.155, -9.523, 14.645], [-6.139, -7.618, 14.645], [-4.124, -5.714, 14.645], [-2.108, -3.809, 14.645], [1.558, -7.618, 14.645], [-6.323, -11.427, 14.645], [-4.307, -9.523, 14.645], [-2.291, -7.618, 14.645], [-0.275, -5.714, 14.645], [-6.506, -15.236, 14.645], [-4.49, -13.332, 14.645], [-2.474, -11.427, 14.645], [-0.458, -9.523, 14.645], [-2.016, -1.904, 12.714], [-9.896, -5.714, 12.714], [-4.582, -15.236, 12.714], [-2.566, -13.332, 12.714], [-0.55, -11.427, 12.714], [-0.183, -3.809, 12.714], [-8.064, -7.618, 12.714], [-6.048, -5.714, 12.714], [-4.032, -3.809, 12.714], [-0.366, -7.618, 12.714], [1.649, -5.714, 12.714], [-6.231, -9.523, 12.714], [-4.215, -7.618, 12.714], [-2.199, -5.714, 12.714], [1.466, -9.523, 12.714], [-6.414, -13.332, 12.714], [-4.398, -11.427, 12.714], [-2.382, -9.523, 12.714], [-0.641, -13.332, 10.763], [1.374, -11.427, 10.763], [-6.506, -15.236, 10.763], [-4.49, -13.332, 10.763], [-2.474, -11.427, 10.763], [-2.108, -3.809, 10.763], [-0.092, -1.904, 10.763], [-7.972, -5.714, 10.763], [-5.956, -3.809, 10.763], [-2.291, -7.618, 10.763], [-0.275, -5.714, 10.763], [-8.155, -9.523, 10.763], [-6.139, -7.618, 10.763], [-4.124, -5.714, 10.763], [-0.458, -9.523, 10.763], [1.558, -7.618, 10.763], [-6.323, -11.427, 10.763], [-4.307, -9.523, 10.763], [-2.566, -13.332, 8.829], [-0.55, -11.427, 8.829], [1.466, -9.523, 8.829], [-6.414, -13.332, 8.829], [-4.398, -11.427, 8.829], [-4.032, -3.809, 8.829], [-2.016, -1.904, 8.829], [0.0, 0.0, 8.829], [-4.582, -15.236, 8.829], [-4.215, -7.618, 8.829], [-2.199, -5.714, 8.829], [-0.183, -3.809, 8.829], [-8.064, -7.618, 8.829], [-6.048, -5.714, 8.829], [-2.382, -9.523, 8.829], [-0.366, -7.618, 8.829], [1.649, -5.714, 8.829], [-6.231, -9.523, 8.829], [-4.49, -13.332, 7.0], [-2.474, -11.427, 7.0], [-0.458, -9.523, 7.0], [1.558, -7.618, 7.0], [-6.323, -11.427, 7.0], [-5.956, -3.809, 7.0], [-0.641, -13.332, 7.0], [1.374, -11.427, 7.0], [-6.506, -15.236, 7.0], [-6.139, -7.618, 7.0], [-4.124, -5.714, 7.0], [-2.108, -3.809, 7.0], [-0.092, -1.904, 7.0], [-7.972, -5.714, 7.0], [-4.307, -9.523, 7.0], [-2.291, -7.618, 7.0], [-0.275, -5.714, 7.0], [-8.155, -9.523, 7.0]]}, "structure_after_dft": {"cell_A": [[-9.896, -5.714, 0.0], [3.299, -11.427, 0.0], [0.0, 0.0, 29.297]], "symbols": ["W", "Se", "Se", "W", "Se", "Se", "W", "Se", "Se", "W", "Se", "Se", "W", "Se", "Se", "W", "Se", "Se", "W", "Se", "Se", "W", "Se", "Se", "W", "Se", "Se", "W", "Se", "Se", "W", "Se", "Se", "W", "Se", "Se", "W", "Se", "Se", "W", "Se", "Se", "Ir", "Ir", "Ir", "Ir", "Ir", "Ir", "Ir", "Ir", "Ir", "Ir", "Ir", "Ir", "Ir", "Ir", "Ir", "Ir", "Ir", "Ir", "Ir", "Ir", "Ir", "Ir", "Ir", "Ir", "Ir", "Ir", "Ir", "Ir", "Ir", "Ir", "Ir", "Ir", "Ir", "Ir", "Ir", "Ir", "Ir", "Ir", "Ir", "Ir", "Ir", "Ir", "Ir", "Ir", "Ir", "Ir", "Ir", "Ir", "Ir", "Ir", "Ir", "Ir", "Ir", "Ir", "Ir", "Ir", "Ir", "Ir", "Ir", "Ir", "Ir", "Ir", "Ir", "Ir", "Ir", "Ir", "Ir", "Ir", "Ir", "Ir", "Ir", "Ir", "Ir", "Ir", "Ir", "Ir", "Ir", "Ir", "Ir", "Ir", "Ir", "Ir", "Ir", "Ir", "Ir", "Ir", "Ir", "Ir", "Ir", "Ir", "Ir", "Ir", "Ir", "Ir", "Ir", "Ir", "Ir", "Ir", "Ir", "Ir", "Ir", "Ir", "Ir", "Ir", "Ir", "Ir", "Ir", "Ir"], "positions_A": [[-9.521, -25.792, 20.638], [-9.464, -23.887, 22.294], [-9.494, -23.876, 18.914], [-11.105, -22.943, 20.623], [-11.093, -21.026, 22.262], [-11.069, -21.042, 18.95], [-12.767, -20.095, 20.609], [-12.787, -18.2, 22.27], [-12.779, -18.236, 18.91], [-7.81, -22.958, 20.612], [-7.795, -21.038, 22.264], [-7.725, -21.042, 18.925], [-9.427, -20.076, 20.595], [-9.494, -18.191, 22.265], [-9.455, -18.192, 18.876], [-11.151, -17.259, 20.592], [-11.17, -15.357, 22.274], [-11.237, -15.333, 18.927], [-4.535, -22.966, 20.613], [-4.521, -21.058, 22.295], [-4.477, -21.032, 18.951], [-6.133, -20.07, 20.621], [-6.192, -18.172, 22.281], [-6.156, -18.141, 18.905], [-7.854, -17.247, 20.6], [-7.876, -15.342, 22.263], [-7.912, -15.334, 18.946], [-9.544, -14.378, 20.613], [-9.481, -12.485, 22.282], [-9.513, -12.5, 18.907], [-2.878, -20.074, 20.648], [-2.874, -18.161, 22.295], [-2.873, -18.129, 18.933], [-4.536, -17.227, 20.623], [-4.539, -15.322, 22.274], [-4.544, -15.33, 18.963], [-6.214, -14.389, 20.614], [-6.192, -12.49, 22.277], [-6.206, -12.526, 18.926], [-4.546, -11.545, 20.607], [-4.547, -9.642, 22.3], [-4.569, -9.605, 18.96], [-8.066, -7.644, 16.438], [-6.055, -5.744, 16.485], [-4.04, -3.807, 16.525], [-2.02, -1.904, 16.46], [0.015, -0.015, 16.473], [-6.234, -9.526, 16.451], [-4.215, -7.641, 16.442], [-2.221, -5.73, 16.46], [-0.196, -3.813, 16.498], [-6.41, -13.301, 16.492], [-4.396, -11.405, 16.416], [-2.373, -9.526, 16.488], [-0.36, -7.609, 16.468], [1.641, -5.701, 16.424], [-4.576, -15.228, 16.532], [-2.565, -13.306, 16.488], [-0.533, -11.418, 16.438], [1.48, -9.518, 16.522], [-0.092, -1.904, 14.626], [-7.972, -5.714, 14.626], [-5.956, -3.809, 14.626], [-0.641, -13.332, 14.626], [1.374, -11.427, 14.626], [-8.155, -9.523, 14.626], [-6.139, -7.618, 14.626], [-4.124, -5.714, 14.626], [-2.108, -3.809, 14.626], [1.558, -7.618, 14.626], [-6.323, -11.427, 14.626], [-4.307, -9.523, 14.626], [-2.291, -7.618, 14.626], [-0.275, -5.714, 14.626], [-6.506, -15.236, 14.626], [-4.49, -13.332, 14.626], [-2.474, -11.427, 14.626], [-0.458, -9.523, 14.626], [-2.016, -1.904, 12.707], [-9.896, -5.714, 12.707], [-4.582, -15.236, 12.707], [-2.566, -13.332, 12.707], [-0.55, -11.427, 12.707], [-0.183, -3.809, 12.707], [-8.064, -7.618, 12.707], [-6.048, -5.714, 12.707], [-4.032, -3.809, 12.707], [-0.366, -7.618, 12.707], [1.649, -5.714, 12.707], [-6.231, -9.523, 12.707], [-4.215, -7.618, 12.707], [-2.199, -5.714, 12.707], [1.466, -9.523, 12.707], [-6.414, -13.332, 12.707], [-4.398, -11.427, 12.707], [-2.382, -9.523, 12.707], [-0.641, -13.332, 10.774], [1.374, -11.427, 10.774], [-6.506, -15.236, 10.774], [-4.49, -13.332, 10.774], [-2.474, -11.427, 10.774], [-2.108, -3.809, 10.774], [-0.092, -1.904, 10.774], [-7.972, -5.714, 10.774], [-5.956, -3.809, 10.774], [-2.291, -7.618, 10.774], [-0.275, -5.714, 10.774], [-8.155, -9.523, 10.774], [-6.139, -7.618, 10.774], [-4.124, -5.714, 10.774], [-0.458, -9.523, 10.774], [1.558, -7.618, 10.774], [-6.323, -11.427, 10.774], [-4.307, -9.523, 10.774], [-2.566, -13.332, 8.845], [-0.55, -11.427, 8.845], [1.466, -9.523, 8.845], [-6.414, -13.332, 8.845], [-4.398, -11.427, 8.845], [-4.032, -3.809, 8.845], [-2.016, -1.904, 8.845], [0.0, 0.0, 8.845], [-4.582, -15.236, 8.845], [-4.215, -7.618, 8.845], [-2.199, -5.714, 8.845], [-0.183, -3.809, 8.845], [-8.064, -7.618, 8.845], [-6.048, -5.714, 8.845], [-2.382, -9.523, 8.845], [-0.366, -7.618, 8.845], [1.649, -5.714, 8.845], [-6.231, -9.523, 8.845], [-4.49, -13.332, 7.029], [-2.474, -11.427, 7.029], [-0.458, -9.523, 7.029], [1.558, -7.618, 7.029], [-6.323, -11.427, 7.029], [-5.956, -3.809, 7.029], [-0.641, -13.332, 7.029], [1.374, -11.427, 7.029], [-6.506, -15.236, 7.029], [-6.139, -7.618, 7.029], [-4.124, -5.714, 7.029], [-2.108, -3.809, 7.029], [-0.092, -1.904, 7.029], [-7.972, -5.714, 7.029], [-4.307, -9.523, 7.029], [-2.291, -7.618, 7.029], [-0.275, -5.714, 7.029], [-8.155, -9.523, 7.029]]}}], "notes_on_the_results": {"notes": ["the sheet is chemically bound, by over 1 J/m², so mixed states may lie in its gap, and the barriers only say where the free sheet's edges would lie"]}, "run_times": ["starting structure from the learned potential PET-MAD, 2 runs (132 to 150 atoms): 93 to 140 s each on 16 vCPUs (AMD EPYC).", "r²SCAN+rVV10 relaxation in our DFT code, 2 runs (132 to 150 atoms): 696 to 728 s each on 60 vCPUs (AMD EPYC).", "r²SCAN+rVV10 single point in our DFT code, 2 runs (132 to 150 atoms): 233 to 572 s each on 60 vCPUs (AMD EPYC).", "r²SCAN+rVV10 single points on the whole and its two parts in our DFT code, 2 runs (132 to 150 atoms): 209 to 322 s each on 60 vCPUs (AMD EPYC)."]}